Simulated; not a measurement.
{"formula": "Ag2CuAsSe4", "space_group": "I-4", "property": "surface energy and work function", "of": {"face": "(0 0 1)", "terminations": ["half a plane of AgCu, with 2 Se at 1.32 Å beneath it as cut", "half a plane of AgCu, with 2 Se at 1.32 Å beneath it as cut"]}, "method": {"name": "r²SCAN+rVV10 on a slab", "program": "dft", "known_error": "In our r²SCAN tests, work functions were 0.2 eV too low on average and up to 0.7 (37 faces of 16 crystals), and five elements' mean surface energies within 21% of measurement; compounds' are untested."}, "notes": ["The surface stress is rough: in our test on one face of a metal, it went from 0.8 to 1.9 N/m with the mesh and the thickness.", "The cut leaves half of one plane on each side, and a face that ends in a whole plane can have very different values.", "The cut breaks 5.7 Ag–Se (2.61 Å) and 5.7 Cu–Se (2.37 Å) bonds per nm², for the two new faces together.", "The slab's two sides end in the same planes, but their atoms may lie differently, so its energy and stress are their means, and any pair of numbers has one for each.", "The slab is bare and stoichiometric. A learned potential (PET-OMat) chose its cut and starting positions, from which r²SCAN+rVV10 relaxed it, with its middle held. A reconstruction may have been missed, and no other thickness was tried.", "The remaining notes are on the crystal's structure and ground state.", "r²SCAN+rVV10 puts Cu's and Ag's filled d levels too high, so such a compound's gap is typically 0.6 to 1.1 eV too narrow, and can close."], "caution": "Some of these results are doubtful; see the notes after them.", "values": {"mean_surface_energy_J_per_m2": 0.54, "work_function_eV": null, "mean_tensile_surface_stress_averaged_over_directions_N_per_m": 0.4, "outer_atoms_move_out_from_slab_middle_A": [{"Cu": -1.17, "Ag": -1.09}, {"Cu": -1.21, "Ag": -1.03}]}, "structure": {"cell": {"a": 5.946, "c": 10.825}, "sites": [["Ag", "2a", 0, 0, 0], ["Ag", "2c", 0, 0.5, 0.25], ["Cu", "2b", 0, 0, 0.5], ["As", "2d", 0, 0.5, 0.75], ["Se", "8g", 0.214, 0.2524, 0.622]], "relaxed_in": "r²SCAN+rVV10", "starting_structure": "a calculated one from the Alexandria database", "slab": {"atoms": 48, "thickness_A": 16.2, "surface_cell": {"a": 5.95, "b": 11.89, "gamma": 90.0}}}, "ground_state": {"method": "r²SCAN+rVV10", "program": "dft", "energy_above_hull_meV_per_atom": 35, "magnetic_order": "none"}, "notes_on_the_results": {"notes": ["The crystal has next to no gap, but the slab has one of 0.39 eV, and its Fermi level is taken at the middle of that. So its levels are unreliable, and aren't given as values.", "Relaxing moves Cu atoms by up to 1.2 Å, so the values are of a face that has rearranged, and may no longer end as it was cut.", "Another cut of this face gives 0.57 J/m², as the mean of its two sides."]}, "run_times": {"this_property": ["The learned potential PET-OMat, first guess at the structure, which DFT may not use (8 atoms): 9 s on 4 vCPUs (AMD EPYC).", "The learned potential PET-OMat, screening and relaxations of candidate slabs, 3 runs (at most 112 atoms): from 88 s (1 face) to 5.2 min (14 faces) on 16 vCPUs, summing to 8.3 min.", "r²SCAN+rVV10 relaxation in a fixed cell, 6 runs (cell with vacuum): from 1.7 min (24 atoms, 36 k-points, 9 steps) to 6.5 min (48 atoms, 18 k-points, 15 steps) on 16 vCPUs, summing to 20 min.", "r²SCAN+rVV10 single point, 12 runs: from 22 s (8 atoms, 1,024 k-points) to 3.3 min (24 atoms, 80 k-points, cell with vacuum) on 16 vCPUs, summing to 18 min.", "r²SCAN+rVV10 single point with band energies, 2 runs (48 atoms, cell with vacuum): 2.7 min (50 k-points, bands at 22 k-points) and 3.0 min (32 k-points, bands at 17 k-points) on 16 vCPUs (AMD EPYC).", "Together these used 14 vCPU-hours.", "These runs were for 6 cuts of its faces together."]}}